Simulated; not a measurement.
{"formula": "VAl10", "space_group": "Fd-3m", "property": "Raman spectrum", "method": {"name": "harmonic modes at Γ, from force constants by perturbation theory in r²SCAN", "program": "The DFT code, with our own scripts for the modes and their symmetries", "known_error": "In our tests on 8 metals, half of 23 measured Raman lines were met within 2.1%, but three were 13 to 15% off."}, "notes": ["The lines' areas aren't calculated.", "The k-points can move a metal's low modes far: in our tests a denser mesh raised one by half in one metal, and made a large imaginary one real in another."], "caution": "Some of these results are doubtful; see the notes after them.", "values": {"lines_allowed_by_symmetry": 15, "strongest_line_cm-1": null, "strongest_line_percent_of_area": null, "strongest_line_efficiency_1e-9_per_cm_per_sr": null, "total_efficiency_1e-9_per_cm_per_sr": null, "lines": [{"frequency_cm-1": 146, "symmetry": "Eg", "kinetic_energy_and_motion": "Al 100%"}, {"frequency_cm-1": 155, "symmetry": "T2g", "kinetic_energy_and_motion": "Al 100%"}, {"frequency_cm-1": 190, "symmetry": "T2g", "kinetic_energy_and_motion": "Al 100%"}, {"frequency_cm-1": 217, "symmetry": "Eg", "kinetic_energy_and_motion": "Al 100%"}, {"frequency_cm-1": 220, "symmetry": "T2g", "kinetic_energy_and_motion": "Al 100%"}, {"frequency_cm-1": 246, "symmetry": "T2g", "kinetic_energy_and_motion": "Al 100%"}, {"frequency_cm-1": 268, "symmetry": "A1g", "kinetic_energy_and_motion": "Al 100%"}, {"frequency_cm-1": 276, "symmetry": "Eg", "kinetic_energy_and_motion": "Al 100%"}, {"frequency_cm-1": 315, "symmetry": "T2g", "kinetic_energy_and_motion": "Al 100%"}, {"frequency_cm-1": 321, "symmetry": "T2g", "kinetic_energy_and_motion": "Al 100%"}, {"frequency_cm-1": 332, "symmetry": "A1g", "kinetic_energy_and_motion": "Al 100%"}, {"frequency_cm-1": 353, "symmetry": "T2g", "kinetic_energy_and_motion": "Al 100%"}, {"frequency_cm-1": 362, "symmetry": "Eg", "kinetic_energy_and_motion": "Al 100%"}, {"frequency_cm-1": 418, "symmetry": "A1g", "kinetic_energy_and_motion": "Al 100%"}, {"frequency_cm-1": 419, "symmetry": "T2g", "kinetic_energy_and_motion": "Al 100%"}], "optical_modes_by_where_symmetry_allows_them": {"Raman": "3A1g + 4Eg + 8T2g", "infrared": "11T1u", "neither Raman nor infrared": "A1u + A2g + 5A2u + 6Eu + 6T1g + 8T2u"}}, "structure": {"origin_choice": 2, "cell": {"a": 14.339}, "sites": [["V", "16c", 0, 0, 0], ["Al", "16d", 0.5, 0.5, 0.5], ["Al", "48f", 0.2649, 0.125, 0.125], ["Al", "96g", 0.0597, 0.0597, 0.8233]], "relaxed_in": "r²SCAN", "starting_structure": "a calculated one from the Materials Project"}, "ground_state": {"method": "r²SCAN", "program": "dft", "energy_above_hull_meV_per_atom": 25, "magnetic_order": "none"}, "notes_on_the_results": {"notes": ["In r²SCAN the crystal has no gap, so any laser would be in resonance.", "A separate calculation of its harmonic spectrum, by frozen waves, found no imaginary mode at its own wavevectors."]}, "run_times": {"this_property": ["r²SCAN DFPT Γ-point phonons with their ground state (44 atoms, 5×5×5 k-mesh): 38 min on 16 vCPUs (AMD EPYC)."]}}